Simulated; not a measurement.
{"formula": "SrYAgS3", "space_group": "C2/m", "property": "electronic permittivity and Born charges", "method": {"name": "HSE06 perturbation theory, with the ions held, on the structure from r²SCAN", "program": "dft", "known_error": "In our tests of HSE06 on 19 crystals without moments, the electronic permittivity was typically 2% from the measured one, and at worst 35% too low."}, "notes": ["The indices and the reflectance, at normal incidence, hold well below the gap and above the vibrations, and the polarisability is by Clausius and Mossotti's relation. A single permittivity is a mean over directions, and the single index and the reflectance follow from the mean electronic permittivity. The principal indices are listed lowest first, and the birefringence is their spread.", "Tensors have x along a and y in the plane of a and b, and a Born tensor is that of the atom at its site's listed position, with a row for each direction of the field. An element's sites are numbered in the structure's order.", "The structure's stability wasn't tested in HSE06.", "The remaining notes are on the crystal's structure and ground state.", "r²SCAN puts Cu's and Ag's filled d levels too high, so such a compound's gap is typically 0.6 to 1.1 eV too narrow, and can close."], "caution": "Some of these results are doubtful; see the notes after them.", "structure": {"cell": {"a": 17.332, "b": 3.971, "c": 8.362, "beta": 103.61}, "sites": [["Ag", "4i", 0.021, 0, 0.7119], ["Sr", "4i", 0.3668, 0, 0.9297], ["Y", "4i", 0.3354, 0, 0.4137], ["S", "2a", 0, 0, 0], ["S", "2d", 0, 0.5, 0.5], ["S", "4i", 0.1724, 0, 0.3614], ["S", "4i", 0.1802, 0, 0.819]], "relaxed_in": "r²SCAN", "starting_structure": "a calculated one, made by putting other elements into a structure from the Materials Project or the Crystallography Open Database and relaxing it with the learned potential PET-OMat"}, "values": {"electronic_permittivity": 5.64, "refractive_index": 2.37, "principal_refractive_indices": [2.36, 2.378, 2.386], "birefringence": 0.026, "reflectance_below_the_gap": 0.166, "electronic_polarisability_Å3_per_formula_unit": 20.3, "electronic_permittivity_tensor": [[5.62, 0, -0.06], [0, 5.66, 0], [-0.06, 0, 5.64]], "born_charges_e": [{"site": "Ag", "mean": 1.14, "tensor": [[1.03, 0, 0.03], [0, 1.03, 0], [-0.03, 0, 1.35]]}, {"site": "Sr", "mean": 2.63, "tensor": [[2.53, 0, 0.24], [0, 2.57, 0], [0.13, 0, 2.8]]}, {"site": "Y", "mean": 3.67, "tensor": [[4.06, 0, -0.35], [0, 4.12, 0], [-0.03, 0, 2.83]]}, {"site": "S1", "mean": -2.25, "tensor": [[-2.41, 0, 0.01], [0, -2.03, 0], [0.06, 0, -2.32]]}, {"site": "S2", "mean": -2.51, "tensor": [[-3.29, 0, -0.53], [0, -2.42, 0], [-0.51, 0, -1.82]]}, {"site": "S3", "mean": -2.53, "tensor": [[-2.54, 0, 0.21], [0, -2.71, 0], [0.05, 0, -2.34]]}, {"site": "S4", "mean": -2.53, "tensor": [[-2.23, 0, 0.14], [0, -2.78, 0], [0.12, 0, -2.57]]}]}, "ground_state": {"method": "r²SCAN", "program": "dft", "energy_above_hull_meV_per_atom": 4, "magnetic_order": "none"}, "notes_on_the_results": {"notes": ["Where the gap without exact exchange is narrow or closed, as it is here, HSE06's electronic permittivity can be far off."]}, "run_times": {"this_property": ["HSE06 single point (12 atoms, 36 k-points): 16 s on 16 vCPUs (AMD EPYC).", "HSE06 DFPT permittivity and Born charges with their ground state (12 atoms, 36 k-points, 128-point k-mesh for the field's response in a reduced basis, 432-point k-mesh for the sum of the electric susceptibility, 12-point k-mesh for the exact exchange in that response): 45 min on 32 vCPUs (Intel Xeon).", "Together these used 24 vCPU-hours."]}}